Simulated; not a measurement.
{"formula": "KCoMn2Br8", "space_group": "P2/m", "property": "band gap", "method": {"name": "HSE06, without phonons or spin–orbit coupling", "program": "dft", "known_error": "In our tests HSE06 and r²SCAN disagreed on which magnets are half-metals, as on Co₂MnSi and Co₂FeSi, and we have no test of one spin's gap against measurement."}, "notes": ["HSE06 exaggerates a metal's splitting of the spins, and can make a half-metal of one that really has no such gap, or no moments.", "The calculation keeps the crystal's symmetry, so it could miss a gap that needs orbitals or charges to order, or atoms to pair.", "The remaining notes are on the crystal's structure and ground state.", "r²SCAN+U+rVV10 can choose the wrong magnetic order, or give one to a crystal that really has none."], "caution": "The crystal's structure or ground state is in some doubt; see the notes after the results.", "structure": {"cell": {"a": 6.766, "b": 8.176, "c": 6.336, "beta": 108.09}, "sites": [["K", "1a", 0, 0, 0], ["Co", "1b", 0, 0.5, 0], ["Mn", "2j", 0.5, 0.2518, 0], ["Br", "2m", 0.3132, 0, 0.7335], ["Br", "2n", 0.2489, 0.5, 0.7558], ["Br", "4o", 0.2609, 0.2861, 0.2403]], "relaxed_in": "r²SCAN+U+rVV10 (U = 2.3 eV on Co and 1.7 eV on Mn)", "starting_structure": "a calculated one from the Alexandria database"}, "values": {"band_gap_eV": 0.0, "gap_of_one_spin_eV": 4.3, "sizes_of_the_largest_moments_within_atomic_spheres_μB": {"Mn": 4.36, "Co": 2.67}}, "ground_state": {"method": "r²SCAN+U+rVV10", "program": "dft", "energy_above_hull_meV_per_atom": 94, "band_gap_eV": 0.0, "magnetic_order": "ferrimagnetic", "kind_of_order_is_decided_in_this_method": false}, "notes_on_the_results": {"notes": ["It is a half-metal in HSE06: the minority spin has a gap of 4.30 eV, with the Fermi level about 0.5 eV above the gap's lower edge.", "In r²SCAN+U+rVV10 it is a half-metal too.", "The remaining notes are on the crystal's structure and ground state.", "The magnetic order is undecided, since the lowest states are too close to rank with confidence.", "The ground state's Fermi level lies about 0.3 eV below a gap of about 2.2 eV, with 1 hole between them for every 12 atoms.", "The crystal comes out as a metal with its U, which suits insulators: a U favours moments, and an order of charges or orbitals that would open a gap can be missed."]}, "run_times": {"this_property": ["HSE06 single point with band energies (12 atoms, 48 k-points, bands at 12 k-points, spin-polarised): 2.0 min on 16 vCPUs (Intel Xeon).", "HSE06 single point with band energies (12 atoms, 48 k-points, bands at 12 k-points, spin-polarised): 1.7 min on 32 vCPUs (Intel Xeon).", "PBEsol+U single point, 2 runs (12 atoms, 8 k-points, spin-polarised): 14 to 15 s each on 4 vCPUs (Intel Xeon).", "PBEsol+U search for the lowest filling of the orbitals (12 atoms, 8 k-points, spin-polarised, light settings): 62 s on 4 vCPUs (Intel Xeon).", "Together these used 92 vCPU-minutes."]}}